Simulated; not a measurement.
{"series": "Ions by the loss of F from MF2I2, in the gas", "what_changes": "the central atom, M", "about": "These values are gathered from the members' own records, and the series may have further members that aren't given here. A pair of members is compared in the methods that have both. The methods disagree on it if two put it in opposite orders, each by more than any stated margin, and it's otherwise too close to tell if one is within that margin. Signs are counted likewise. A percentage is null where the mean size is within the margin. Agreement between methods doesn't show that they're right.", "quantities": [{"quantity": "the threshold at 0 K of dissociative attachment, with the electron on what is lost, in eV", "methods_and_checks": ["A threshold is the least energy that an electron has to bring for the parts at rest, with no barrier or resonance calculated, and a negative one means that the step gives out energy. Single points in PySCF, in a triple-zeta basis with diffuse functions (quadruple zeta for CCSD(T)), on ωB97X-D3(BJ) structures, with a shared spin–orbit shift and, unless the value is vertical, zero-point energy. A member may never have been made. Each ion has the lowest form that any start reached. Other isomers weren't searched for, and may lie lower. Thresholds of attachment aren't checked against measurements."], "members": [{"member": "e⁻ + CF2I2 → CFI2 + F⁻", "ωB97M-V": 1.45, "PBE0-D3(BJ)": 1.36, "r²SCAN-D4": 1.31, "B2GP-PLYP-D3(BJ)": 1.26, "CCSD(T)": 1.34}, {"member": "e⁻ + SiF2I2 → SiFI2 + F⁻", "ωB97M-V": 3.14, "PBE0-D3(BJ)": 2.95, "r²SCAN-D4": 2.99, "B2GP-PLYP-D3(BJ)": 3.01, "CCSD(T)": 3.15}, {"member": "e⁻ + GeF2I2 → GeFI2 + F⁻", "ωB97M-V": 1.58, "PBE0-D3(BJ)": 1.54, "r²SCAN-D4": 1.56, "B2GP-PLYP-D3(BJ)": 1.58, "CCSD(T)": 1.71}], "agreement": {"margin": 0.05, "all methods": {"on_each_member's_sign": {"agree": 3, "disagree": 0}, "on_each_pair's_order": {"agree": 3, "disagree": 0}}, "PBE0-D3(BJ) against ωB97M-V": {"on_each_member's_sign": {"agree": 3, "disagree": 0}, "on_each_pair's_order": {"agree": 3, "disagree": 0}, "mean_difference": -0.107, "mean_absolute_difference_as_percent_of_the_mean_size": 5.2, "mean_absolute_difference_in_changes_between_members_as_percent_of_their_mean_size": 8.9}, "r²SCAN-D4 against ωB97M-V": {"on_each_member's_sign": {"agree": 3, "disagree": 0}, "on_each_pair's_order": {"agree": 3, "disagree": 0}, "mean_difference": -0.103, "mean_absolute_difference_as_percent_of_the_mean_size": 5.0, "mean_absolute_difference_in_changes_between_members_as_percent_of_their_mean_size": 7.7}, "B2GP-PLYP-D3(BJ) against ωB97M-V": {"on_each_member's_sign": {"agree": 3, "disagree": 0}, "on_each_pair's_order": {"agree": 3, "disagree": 0}, "mean_difference": -0.107, "mean_absolute_difference_as_percent_of_the_mean_size": 5.2, "mean_absolute_difference_in_changes_between_members_as_percent_of_their_mean_size": 11.2}, "CCSD(T) against ωB97M-V": {"on_each_member's_sign": {"agree": 3, "disagree": 0}, "on_each_pair's_order": {"agree": 3, "disagree": 0}, "mean_difference": 0.01, "mean_absolute_difference_as_percent_of_the_mean_size": 4.1, "mean_absolute_difference_in_changes_between_members_as_percent_of_their_mean_size": 14.2}}}, {"quantity": "the threshold at 0 K of dissociative ionisation, in eV", "methods_and_checks": ["A threshold is the least energy that an electron has to bring for the parts at rest, with no barrier or resonance calculated, and a negative one means that the step gives out energy. Single points in PySCF, in a triple-zeta basis with diffuse functions (quadruple zeta for CCSD(T)), on ωB97X-D3(BJ) structures, with a shared spin–orbit shift and, unless the value is vertical, zero-point energy. A member may never have been made. Each ion has the lowest form that any start reached. Other isomers weren't searched for, and may lie lower. The check that follows covers only the members that are marked as within it. On 16 measured thresholds of dissociative ionisation (of halomethanes, three hydrides and three carbonyls), ωB97M-V is off by a mean of 0.25 eV (2.1%), which passes the limit of 3% that was set beforehand, as do its trends."], "members": [{"member": "e⁻ + CF2I2 → CFI2⁺ + F + 2 e⁻", "note": "It's within the check.", "ωB97M-V": 12.43, "PBE0-D3(BJ)": 12.28, "r²SCAN-D4": 12.28, "B2GP-PLYP-D3(BJ)": 12.21, "CCSD(T)": 12.33}, {"member": "e⁻ + SiF2I2 → SiFI2⁺ + F + 2 e⁻", "ωB97M-V": 13.99, "PBE0-D3(BJ)": 13.82, "r²SCAN-D4": 13.94, "B2GP-PLYP-D3(BJ)": 13.87, "CCSD(T)": 14.01}, {"member": "e⁻ + GeF2I2 → GeFI2⁺ + F + 2 e⁻", "ωB97M-V": 13.03, "PBE0-D3(BJ)": 12.87, "r²SCAN-D4": 13.01, "B2GP-PLYP-D3(BJ)": 12.94, "CCSD(T)": 13.06}], "agreement": {"margin": 0.05, "all methods": {"on_each_member's_sign": {"agree": 3, "disagree": 0}, "on_each_pair's_order": {"agree": 3, "disagree": 0}}, "PBE0-D3(BJ) against ωB97M-V": {"on_each_member's_sign": {"agree": 3, "disagree": 0}, "on_each_pair's_order": {"agree": 3, "disagree": 0}, "mean_difference": -0.16, "mean_absolute_difference_as_percent_of_the_mean_size": 1.2, "mean_absolute_difference_in_changes_between_members_as_percent_of_their_mean_size": 1.3}, "r²SCAN-D4 against ωB97M-V": {"on_each_member's_sign": {"agree": 3, "disagree": 0}, "on_each_pair's_order": {"agree": 3, "disagree": 0}, "mean_difference": -0.0733, "mean_absolute_difference_as_percent_of_the_mean_size": 0.6, "mean_absolute_difference_in_changes_between_members_as_percent_of_their_mean_size": 8.3}, "B2GP-PLYP-D3(BJ) against ωB97M-V": {"on_each_member's_sign": {"agree": 3, "disagree": 0}, "on_each_pair's_order": {"agree": 3, "disagree": 0}, "mean_difference": -0.143, "mean_absolute_difference_as_percent_of_the_mean_size": 1.1, "mean_absolute_difference_in_changes_between_members_as_percent_of_their_mean_size": 8.3}, "CCSD(T) against ωB97M-V": {"on_each_member's_sign": {"agree": 3, "disagree": 0}, "on_each_pair's_order": {"agree": 3, "disagree": 0}, "mean_difference": -0.0167, "mean_absolute_difference_as_percent_of_the_mean_size": 0.4, "mean_absolute_difference_in_changes_between_members_as_percent_of_their_mean_size": 8.3}}}, {"quantity": "the threshold at 0 K of dissociative attachment, with the electron on what remains, in eV", "methods_and_checks": ["A threshold is the least energy that an electron has to bring for the parts at rest, with no barrier or resonance calculated, and a negative one means that the step gives out energy. Single points in PySCF, in a triple-zeta basis with diffuse functions (quadruple zeta for CCSD(T)), on ωB97X-D3(BJ) structures, with a shared spin–orbit shift and, unless the value is vertical, zero-point energy. A member may never have been made. Each ion has the lowest form that any start reached. Other isomers weren't searched for, and may lie lower. Thresholds of attachment aren't checked against measurements."], "members": [{"member": "e⁻ + CF2I2 → CFI2⁻ + F", "ωB97M-V": 2.31, "PBE0-D3(BJ)": 2.22, "r²SCAN-D4": 2.12, "B2GP-PLYP-D3(BJ)": 2.2, "CCSD(T)": 2.17}, {"member": "e⁻ + SiF2I2 → SiFI2⁻ + F", "ωB97M-V": 3.24, "PBE0-D3(BJ)": 3.18, "r²SCAN-D4": 3.37, "B2GP-PLYP-D3(BJ)": 3.34, "CCSD(T)": 3.38}, {"member": "e⁻ + GeF2I2 → GeFI2⁻ + F", "ωB97M-V": 1.09, "PBE0-D3(BJ)": 1.07, "r²SCAN-D4": 1.19, "B2GP-PLYP-D3(BJ)": 1.22, "CCSD(T)": 1.27}], "agreement": {"margin": 0.05, "all methods": {"on_each_member's_sign": {"agree": 3, "disagree": 0}, "on_each_pair's_order": {"agree": 3, "disagree": 0}}, "PBE0-D3(BJ) against ωB97M-V": {"on_each_member's_sign": {"agree": 3, "disagree": 0}, "on_each_pair's_order": {"agree": 3, "disagree": 0}, "mean_difference": -0.0567, "mean_absolute_difference_as_percent_of_the_mean_size": 2.6, "mean_absolute_difference_in_changes_between_members_as_percent_of_their_mean_size": 3.3}, "r²SCAN-D4 against ωB97M-V": {"on_each_member's_sign": {"agree": 3, "disagree": 0}, "on_each_pair's_order": {"agree": 3, "disagree": 0}, "mean_difference": 0.0133, "mean_absolute_difference_as_percent_of_the_mean_size": 6.3, "mean_absolute_difference_in_changes_between_members_as_percent_of_their_mean_size": 14.9}, "B2GP-PLYP-D3(BJ) against ωB97M-V": {"on_each_member's_sign": {"agree": 3, "disagree": 0}, "on_each_pair's_order": {"agree": 3, "disagree": 0}, "mean_difference": 0.04, "mean_absolute_difference_as_percent_of_the_mean_size": 5.1, "mean_absolute_difference_in_changes_between_members_as_percent_of_their_mean_size": 11.2}, "CCSD(T) against ωB97M-V": {"on_each_member's_sign": {"agree": 3, "disagree": 0}, "on_each_pair's_order": {"agree": 3, "disagree": 0}, "mean_difference": 0.06, "mean_absolute_difference_as_percent_of_the_mean_size": 6.9, "mean_absolute_difference_in_changes_between_members_as_percent_of_their_mean_size": 14.9}}}]}